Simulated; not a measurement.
{"formula": "Pd12Te", "space_group": "P-1", "property": "relaxed structure and formation energy", "method": {"name": "r²SCAN", "program": "dft", "known_error": "On alloys and other crystals with few anions or none in our tests, it missed measured formation enthalpies by 0.05 eV per atom and volumes by 1.5% on average. Its competing phases and elements may have used any of our builds. Put on one zero, their energies agreed within 0.13 meV per atom in nine of ten, but about one magnetic run in fifty ended in another state."}, "notes": ["The values with spin–orbit coupling rest on a further run, with no atom moved and the spins started along c. All the others leave it out.", "The hull is built from a list of measured and predicted phases of these elements, in the same method. Most of those were relaxed by a learned potential and then loosely by DFT, which in a few left the potential's cell as it was.", "In our tests the cohesive energies of 22 transition metals missed by 0.4 eV per atom on average, and a compound carries its elements' errors in proportion.", "The states at the Fermi level are averaged over about 0.1 eV.", "A label such as Pd1 counts that element's sites, in the structure's order.", "The formation energy is relative to fcc Pd (ferromagnetic in r²SCAN, unlike the real metal; the moments lower that metal by about 10 meV per Pd atom) and trigonal Te.", "Our list of phases has no other structure of this formula, so none was compared."], "caution": "Some of these results are doubtful; see the notes after them.", "structure": {"cell": {"a": 4.828, "b": 7.47, "c": 11.839, "alpha": 100.77, "beta": 105.8, "gamma": 90.94}, "sites": [["Pd", "2i", 0.125, 0.0568, 0.3206], ["Pd", "2i", 0.0261, 0.8663, 0.9062], ["Pd", "2i", 0.1626, 0.7874, 0.1306], ["Pd", "2i", 0.0684, 0.5998, 0.7147], ["Pd", "2i", 0.3045, 0.7103, 0.359], ["Pd", "2i", 0.2145, 0.5203, 0.9435], ["Pd", "2i", 0.3563, 0.4388, 0.1694], ["Pd", "2i", 0.2669, 0.2518, 0.7569], ["Pd", "2i", 0.5183, 0.367, 0.4017], ["Pd", "2i", 0.4055, 0.1735, 0.9815], ["Pd", "2i", 0.2988, -0.0261, 0.5617], ["Pd", "2i", 0.5456, 0.0945, 0.2066], ["Te", "2i", 0.1335, 0.2963, 0.5261]], "relaxed_in": "r²SCAN", "before_relaxation": {"source": "a calculated one from the Open Quantum Materials Database", "space_group": "P-1", "cell": {"a": 4.762, "b": 7.279, "c": 12.636, "alpha": 96.17, "beta": 95.48, "gamma": 90.42}, "sites": [["Pd", "2i", 0.0185, 0.0312, 0.3016], ["Pd", "2i", 0.0593, 0.8739, 0.91], ["Pd", "2i", 0.1234, 0.7774, 0.1198], ["Pd", "2i", 0.1675, 0.624, 0.7327], ["Pd", "2i", 0.1876, 0.6836, 0.336], ["Pd", "2i", 0.2343, 0.5261, 0.948], ["Pd", "2i", 0.2965, 0.4251, 0.1593], ["Pd", "2i", 0.3451, 0.2712, 0.7786], ["Pd", "2i", 0.367, 0.3307, 0.3748], ["Pd", "2i", 0.4071, 0.1739, 0.9848], ["Pd", "2i", 0.4428, 0.0147, 0.599], ["Pd", "2i", 0.4767, 0.0787, 0.1944], ["Te", "2i", 0.2832, 0.3574, 0.5765]]}}, "values": {"formation_energy_eV_per_atom": -0.079, "energy_above_hull_meV_per_atom": 17, "cohesive_energy_eV_per_atom": 4.04, "band_gap_eV": 0.0, "states_at_fermi_level_per_eV_per_atom": 1.09, "unenhanced_sommerfeld_coefficient_mJ_per_K2_per_mol_of_atoms": 2.56, "density_g_per_cm3": 11.59, "volume_Å3_per_atom": 15.48, "magnetic_order": "ferromagnetic", "kind_of_order_is_decided_in_this_method": false, "net_moment_μB_per_formula_unit": 2.44, "formation_energy_with_spin_orbit_eV_per_atom": -0.076, "band_gap_with_spin_orbit_eV": 0.0, "states_at_fermi_level_with_spin_orbit_per_eV_per_atom": 1.11, "dimensions_of_bonding": 3, "is_polar": false, "nearest_neighbours_Å": {"Pd–Te": 2.62, "Pd–Pd": 2.74}, "neighbours": {"Pd1 and Pd8": "1 Te at 2.72 to 2.73 Å and 11 Pd at 2.74 to 2.93 Å", "Pd2, Pd3, Pd6, Pd7, Pd10 and Pd12": "12 Pd at 2.74 to 2.86 Å [cuboctahedron]", "Pd4": "10 Pd at 2.75 to 2.87 Å and 2 Te at 2.96 and 3.00 Å", "Pd5 and Pd11": "2 Te at 2.62 to 2.81 Å and 10 Pd at 2.76 to 2.93 Å", "Pd9": "9 Pd at 2.75 to 2.90 Å and 3 Te (1 at 2.77, 1 at 2.86 and 1 at 3.04 Å)", "Te": "11 Pd at 2.62 to 3.04 Å"}, "lowest_mixture_of_other_formulas": [{"formula": "Pd", "share_of_atoms": 0.538}, {"formula": "Pd5Te", "space_group": "C2/m", "share_of_atoms": 0.462, "formation_energy_eV_per_atom": -0.208, "structure_is_by_analogy": true}], "energy_above_that_mixture_meV_per_atom": 17}, "notes_on_the_results": {"notes": ["DFT reaches this structure both by itself and after a learned potential has taken the relaxation's first steps. No distortion of lower symmetry was looked for, except any that an order of spins or orbitals brings, so the crystal may be unstable against one.", "Another state ties with parallel spins, which are shown by convention.", "The crystal's relaxation moved far from the starting structure.", "Through their 1 to 3 Te, Pd1, Pd4, Pd5, Pd8, Pd9 and Pd11 each share edges with 0 to 5 Pd, and corners with 10 to 20 Pd (Pd–Te–Pd 57 to 171°).", "The magnetic order is undecided, since the lowest states are too close to rank with confidence. DFT often gives a metal weak moments that the real one lacks, so this one's may not be real."]}, "run_times": {"relaxation_and_ground_state": ["The learned potential PET-MAD, first guess at the structure, which DFT may not use (26 atoms): 20 s on 4 vCPUs (Intel Xeon).", "r²SCAN single point, 15 runs (spin-polarised): from 16 s (26 atoms, 24 k-points) to 2.0 min (52 atoms, 48 k-points, light settings) on 16 vCPUs, summing to 20 min.", "r²SCAN single point, 22 runs (26 atoms, 96 k-points, light settings): from 76 s to 5.9 min (spin-polarised) on 4 vCPUs, summing to 71 min.", "r²SCAN single point, 9 runs (spin-polarised): from 4 s (26 atoms, 96 k-points, light settings) to 7 s (52 atoms, 48 k-points, light settings) on one H100 GPU, summing to 54 s.", "r²SCAN relaxation, 2 runs (26 atoms, spin-polarised): 58 s (36 k-points, 9 steps) and 84 s (108 k-points, 5 steps) on 16 vCPUs (AMD EPYC).", "r²SCAN relaxation (26 atoms, 36 k-points, spin-polarised, 3 steps): 4 s on one H100 GPU.", "r²SCAN single point, 5 runs (26 atoms, 96 k-points, spin-polarised, light settings): 26 to 80 min each on 4 vCPUs, summing to 4.4 h.", "r²SCAN single point, 5 runs (spin-polarised, light settings): from 4.8 min to 8.3 min (both of those: 52 atoms, 48 k-points) on 16 vCPUs (AMD EPYC), summing to 30 min.", "r²SCAN single point, 5 runs (52 atoms, 48 k-points, spin-polarised, light settings): 33 to 39 s each on one H100 GPU, summing to 3.0 min.", "r²SCAN single point with band energies (26 atoms, 240 k-points, bands at 162 k-points, spin-polarised): 3.5 min on 16 vCPUs (AMD EPYC).", "r²SCAN single point with band energies (26 atoms, 240 k-points, bands at 162 k-points, spin-polarised): 8 s on one H100 GPU.", "r²SCAN single point with density of states (26 atoms, 64 k-points, 512-point k-mesh for the density of states, spin-polarised): 1.7 min on 16 vCPUs (AMD EPYC).", "r²SCAN+SOC single point with density of states (26 atoms, 64 k-points, 512-point k-mesh for the density of states): 18 s on one H100 GPU.", "Together these used 37 vCPU-hours and 4.4 min of an H100."]}}